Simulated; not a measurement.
{"material": "AlN with Mg on 8.33% of the cation sites and Ti on 8.33% of the cation sites, as a (0001) film at -2% biaxial strain", "series": ["AlN with 4 Mg on cation sites and 4 Ti on cation sites, in a cell of 48 formula units, as a film: the strain changes", "AlN with 4 X on cation sites and 4 Ti on cation sites, in a cell of 48 formula units, as a film at -2% strain: the element X changes", "AlN with 4 Mg on cation sites and 4 X on cation sites, in a cell of 48 formula units, as a film at -2% strain: the element X changes", "AlN with n Mg on cation sites and n Ti on cation sites, in a cell of 48 formula units, as a film at -2% strain: the number n changes"], "method": "Plane-wave PAW DFT in our DFT code, with static nuclei, in a neutral periodic cell of 48 formula units, Al40Mg4Ti4N48. Structures were searched with the learned potential PET-MAD, which also proposed the steps, and relaxed on r²SCAN+rVV10's forces at the k-point (¼, ¼, ¼). Values in r²SCAN, PBEsol and LDA are each relaxed again in that functional, on its own lattice, and HSE06's are single points on the r²SCAN+rVV10 structures. Energies, gaps and charges are taken on four k-points that include Γ, after a search for lower electronic states, which also tries spin in the main method, and in the others if the gap is narrow. A gap is between the last filled and the first empty level there, a defect's included. The smooth cutoff is centred at 570 eV, or 510 eV in HSE06. The film is a bulk cell with no surfaces, whose plane is held at this strain from the same composition's stress-free wurtzite phase (positive is tensile). Its height is free. The cations are in one fixed quasi-random arrangement. Coordinations are Hoppe's effective ones, with their weighted bond lengths. The layered structure is the wurtzite's own cell, relaxed with each column's mean buckling held at zero, so it needn't be a minimum. Two cells' levels are lined up by the mean electrostatic potential at their N atoms. There is no vibrational, surface or interface energy.", "known_errors": ["The checks against measurements give mean differences, for r²SCAN+rVV10 unless another method is named. Our marks were set beforehand. A value's is in brackets, and changes between compositions or stresses have to be within 50% of their size, with 80% going the right way.", "The lattice constant a, against AlScN and GaScN films: 0.8% off on 13 values (mark 1%); the changes are 31% off; 9 of 9 go the right way. This met our marks.", "The ratio c/a, against AlScN, AlBN, GaScN and ZnMgO films: 0.9% off on 20 values (mark 1.5%); the changes are 33% off; 12 of 12 go the right way. This met our marks.", "The HSE06 gap, against AlScN, AlBN, AlYN and ZnMgO films: 12% off on 13 values (mark 10%); the changes are 39% off; 7 of 8 go the right way. This missed our marks.", "The dopant's share past which rock salt is lower than wurtzite, against where it first appears in films: 33% off on 4 values (mark 25%). This missed our marks. It's 49% against 35 to 40% in AlScN, 37% against 58% in ZnMgO, and 19% against 30% in AlCrN.", "Other dopants weren't checked, nor the effects of vacancies or strain.", "VASP's r²SCAN+rVV10 differs by 1% on 7 energies (of 339 meV per formula unit on average).", "In undoped crystals, on 33 energies (of 350 meV per formula unit on average), the differences from the RPA are 3% for r²SCAN+rVV10, 5% for r²SCAN, 9% for PBEsol, 6% for LDA and 4% for HSE06.", "A doped cell's stress-free phases are searched twice, the second time harder. So a lower form may remain.", "Another quasi-random arrangement of the dopants changed 36 energies between phases by 5% on average, and 27 meV per formula unit at most."], "energy_over_the_wurtzite_phase_meV_per_formula_unit": {"layered hexagonal (held flat)": {"r²SCAN+rVV10": 477.6, "r²SCAN": 481.2, "PBEsol": 438.0, "LDA": 446.0, "HSE06": 472.4, "methods_agree_on_the_sign": "yes"}}, "lowest_of_these": {"r²SCAN+rVV10": "wurtzite", "r²SCAN": "wurtzite", "PBEsol": "wurtzite", "LDA": "wurtzite", "HSE06": "wurtzite"}, "changes": {"from": "AlN with Mg on 8.33% of the cation sites and Ti on 8.33% of the cation sites, as a (0001) film at 0% biaxial strain", "the layered hexagonal (held flat) phase's energy over the wurtzite phase's, in meV per formula unit": {"r²SCAN+rVV10": 158.9, "r²SCAN": 155.7, "PBEsol": 155.0, "LDA": 162.1, "HSE06": 156.3, "methods_agree_on_the_sign": "yes"}, "the wurtzite phase's gap, in eV": {"r²SCAN+rVV10": 0.07, "r²SCAN": 0.07, "PBEsol": 0.07, "LDA": 0.07, "HSE06": 0.07, "methods_agree_on_the_sign": "yes"}, "the wurtzite phase's last filled and first empty levels, in eV": {"HSE06": [-0.15, -0.08]}}, "phases": {"wurtzite": {"search": "PET-MAD relaxed 17 starts, of which 17 kept this phase, and r²SCAN+rVV10 refined 1.", "r²SCAN+rVV10": {"a_A": 3.084, "c_A": 5.049, "c_over_a": 1.637, "mean_u": 0.3783, "least_and_most_buckling_of_a_column_A": [0.49, 0.67], "volume_per_cation_site_A3": 20.79, "by_element": {"Al": {"coordination": 4.0, "bond_A": 1.873, "bader_charge_e": 2.5}, "Mg": {"coordination": 4.0, "bond_A": 2.018, "bader_charge_e": 1.69}, "Ti": {"coordination": 4.0, "bond_A": 1.907, "bader_charge_e": 2.04}, "N": {"coordination": 3.9, "bond_A": 1.884, "bader_charge_e": -2.4}}, "mean_stress_in_the_plane_GPa": -9.2}, "r²SCAN": {"a_A": 3.088, "c_A": 5.055}, "PBEsol": {"a_A": 3.093, "c_A": 5.058}, "LDA": {"a_A": 3.068, "c_A": 5.017}, "gap_eV": {"r²SCAN+rVV10": 2.35, "r²SCAN": 2.35, "PBEsol": 2.05, "LDA": 2.04, "HSE06": 3.28}}, "layered hexagonal (held flat)": {"r²SCAN+rVV10": {"a_A": 3.084, "c_A": 4.516, "c_over_a": 1.464, "mean_u": 0.5, "least_and_most_buckling_of_a_column_A": [0.0, 0.0], "volume_per_cation_site_A3": 18.6, "by_element": {"Al": {"coordination": 3.3, "bond_A": 1.787, "bader_charge_e": 2.52}, "Mg": {"coordination": 3.6, "bond_A": 1.913, "bader_charge_e": 1.69}, "Ti": {"coordination": 3.7, "bond_A": 1.858, "bader_charge_e": 2.04}, "N": {"coordination": 3.3, "bond_A": 1.801, "bader_charge_e": -2.42}}, "mean_stress_in_the_plane_GPa": -46.6}, "r²SCAN": {"a_A": 3.088, "c_A": 4.539}, "PBEsol": {"a_A": 3.093, "c_A": 4.506}, "LDA": {"a_A": 3.068, "c_A": 4.452}, "gap_eV": {"r²SCAN+rVV10": 1.4, "r²SCAN": 1.42, "PBEsol": 1.09, "LDA": 1.06, "HSE06": 2.29}, "last_filled_and_first_empty_levels'_shifts_from_the_wurtzite_phase_eV": {"HSE06": [1.32, 0.33]}}}, "r²SCAN+rVV10_structure_of_the_wurtzite_phase": {"cell_A": [[9.252, 0.0, 0.0], [0.0, 10.684, 0.0], [0.0, 0.0, 10.098]], "fractional_positions": {"Al": "0.9992 0.9994 0.9983; 0.1669 0.2479 0.9979; 0.0025 0.1637 0.2509; 0.1641 0.4103 0.2510; 0.0003 0.9991 0.5015; 0.1666 0.2463 0.5023; 0.9993 0.1660 0.7501; 0.1646 0.4131 0.7494; 0.0024 0.5003 0.9951; 0.1643 0.7523 0.9969; 0.0002 0.6680 0.2547; 0.1649 0.9217 0.2514; 0.9985 0.5010 0.5062; 0.1608 0.7557 0.5036; 0.0002 0.6680 0.7497; 0.1651 0.9181 0.7515; 0.3338 0.9988 0.9964; 0.5011 0.2501 0.9992; 0.3329 0.1667 0.2493; 0.4994 0.4091 0.2497; 0.4995 0.2453 0.5022; 0.3347 0.1631 0.7510; 0.3321 0.4971 0.0018; 0.4996 0.7516 0.9930; 0.5019 0.9254 0.2539; 0.5032 0.7560 0.5039; 0.4995 0.9174 0.7505; 0.8323 0.2493 0.9940; 0.6650 0.1631 0.2529; 0.6674 0.9991 0.5018; 0.8336 0.2459 0.5033; 0.6652 0.1662 0.7494; 0.8336 0.4168 0.7511; 0.6650 0.4997 0.9930; 0.8361 0.7518 0.9941; 0.8340 0.9219 0.2538; 0.6693 0.4994 0.5061; 0.8364 0.7528 0.5044; 0.6692 0.6687 0.7486; 0.8352 0.9173 0.7503", "Mg": "0.3324 0.0015 0.5014; 0.5009 0.4131 0.7507; 0.3326 0.6695 0.7536; 0.6673 0.0008 0.9971", "Ti": "0.3308 0.6691 0.2399; 0.3316 0.4980 0.4960; 0.8354 0.4142 0.2482; 0.6691 0.6702 0.2492", "N": "0.9989 0.0011 0.1874; 0.1645 0.2490 0.1865; 0.9993 0.1664 0.4382; 0.1578 0.4146 0.4372; 0.9995 0.0025 0.6883; 0.1656 0.2481 0.6899; 0.9996 0.1670 0.9388; 0.1670 0.4154 0.9391; 0.0034 0.5019 0.1877; 0.1602 0.7528 0.1887; 0.9984 0.6638 0.4397; 0.1551 0.9128 0.4329; 0.0001 0.4994 0.6917; 0.1556 0.7558 0.6865; 0.0010 0.6648 0.9394; 0.1650 0.9170 0.9417; 0.3328 0.0001 0.1886; 0.5018 0.2471 0.1891; 0.3320 0.1798 0.4320; 0.5078 0.4157 0.4375; 0.3311 0.9982 0.7013; 0.4989 0.2380 0.6840; 0.3335 0.1677 0.9413; 0.4977 0.4183 0.9537; 0.3311 0.4944 0.1969; 0.5027 0.7557 0.1873; 0.3328 0.6728 0.4337; 0.5102 0.9129 0.4356; 0.3215 0.4949 0.6750; 0.5110 0.7534 0.6855; 0.3312 0.6641 0.9619; 0.4909 0.9110 0.9358; 0.6692 0.0005 0.1988; 0.8341 0.2479 0.1879; 0.6687 0.1672 0.4396; 0.8346 0.4152 0.4383; 0.6694 0.9998 0.6901; 0.8343 0.2515 0.6891; 0.6666 0.1788 0.9338; 0.8350 0.4184 0.9421; 0.6643 0.4994 0.1881; 0.8375 0.7521 0.1883; 0.6694 0.6652 0.4376; 0.8347 0.9159 0.4409; 0.6780 0.5054 0.6875; 0.8350 0.7504 0.6894; 0.6680 0.6667 0.9413; 0.8446 0.9114 0.9342"}}, "run_times": ["one phase's search with PET-MAD, and its r²SCAN+rVV10 relaxations in our DFT code, 2 runs (96 atoms): 142 to 218 s each on 4 vCPUs (AMD EPYC).", "one phase's r²SCAN+rVV10 relaxations in our DFT code as a clamped film, with starts and steps from PET-MAD (96 atoms): 155 s on 8 vCPUs (AMD EPYC).", "one route's r²SCAN+rVV10 relaxations and elastic bands in our DFT code, with starts and steps from PET-MAD (96 atoms): 605 s on 8 vCPUs (AMD EPYC 9755).", "r²SCAN+rVV10 single points in our DFT code, with a search for lower electronic states and Bader charges (96 atoms): 340 s on 8 vCPUs (AMD EPYC 9755).", "the phases, bands and saddle relaxed again in r²SCAN, in our DFT code, with steps from PET-MAD (96 atoms): 421 s on 8 vCPUs (AMD EPYC 9755).", "r²SCAN single points in our DFT code, with a search for lower electronic states (96 atoms): 187 s on 8 vCPUs (AMD EPYC 9755).", "the phases, bands and saddle relaxed again in PBEsol, in our DFT code, with steps from PET-MAD (96 atoms): 276 s on 8 vCPUs (AMD EPYC 9755).", "PBEsol single points in our DFT code, with a search for lower electronic states (96 atoms): 47 s on 8 vCPUs (AMD EPYC 9755).", "the phases, bands and saddle relaxed again in LDA, in our DFT code, with steps from PET-MAD (96 atoms): 339 s on 8 vCPUs (AMD EPYC 9755).", "LDA single points in our DFT code, with a search for lower electronic states (96 atoms): 48 s on 8 vCPUs (AMD EPYC 9755).", "HSE06 single points in our DFT code, with a search for lower electronic states (96 atoms): 26 s on one H100."]}